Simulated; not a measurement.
{"formula": "RbAg2SbS4", "space_group": "P3_221", "property": "electric field gradients and quadrupole couplings", "method": {"name": "r²SCAN+rVV10", "program": "dft", "known_error": "In our tests on 74 crystals, 83 quadrupole couplings of various elements lay typically 10% from the measured ones, and within 25% four times in five, though small ones can be far off."}, "notes": ["The gradients are for atoms at rest. Vzz is the tensor's principal value of largest size. A coupling is the size of eQVzz/h, for the isotope's tabulated quadrupole moment Q (Stone, IAEA, INDC(NDS)-0833, 2021). A site's number counts its element's sites in the structure's order.", "Spin–orbit coupling is left out, which can move the gradients at and beside Sb. In our tests it moved some heavy elements' by next to nothing, and Bi's in Bi₂Se₃ by over half.", "The remaining notes are on the crystal's structure and ground state.", "r²SCAN+rVV10 puts Cu's and Ag's filled d levels too high, so such a compound's gap is typically 0.6 to 1.1 eV too narrow, and can close."], "structure": {"cell": {"a": 6.617, "c": 16.616}, "sites": [["Rb", "3a", 0.4462, 0, "2/3"], ["Ag", "6c", 0.0952, 0.3912, 0.5719], ["Sb", "3b", 0.2795, 0, "1/6"], ["S", "6c", 0.0189, 0.4969, 0.948], ["S", "6c", 0.0948, 0.7605, 0.5071]], "relaxed_in": "r²SCAN+rVV10", "starting_structure": "a measured one from the Crystallography Open Database"}, "values": {"sites": {"Rb": {"Vzz_1e21_V_per_m2": 2.13, "asymmetry": 0.1, "isotope": "87Rb", "quadrupole_coupling_size_MHz": 6.89, "highest_NQR_line_MHz": 3.45}, "Ag": {"Vzz_1e21_V_per_m2": -9.91, "asymmetry": 0.41}, "Sb": {"Vzz_1e21_V_per_m2": 1.05, "asymmetry": 0.28, "Vzz_axis": "at right angles to c", "isotope": "121Sb", "quadrupole_coupling_size_MHz": 13.8, "highest_NQR_line_MHz": 4.08}, "S1": {"Vzz_1e21_V_per_m2": 17.8, "asymmetry": 0.59, "isotope": "33S", "quadrupole_coupling_size_MHz": 29.9, "highest_NQR_line_MHz": 15.8}, "S2": {"Vzz_1e21_V_per_m2": 17.8, "asymmetry": 0.61, "isotope": "33S", "quadrupole_coupling_size_MHz": 29.8, "highest_NQR_line_MHz": 15.8}}}, "ground_state": {"method": "r²SCAN+rVV10", "program": "dft", "energy_above_hull_meV_per_atom": 6, "magnetic_order": "none"}, "notes_on_the_results": {"notes": ["By Löwdin's projections, Sb's p orbital along the axis of Vzz holds 0.83 electrons, and the two across it 0.82 each on average. These counts move charge from anions to cations, so they compare only between sites with like neighbours, and to about 0.03 electron. In our tests an imbalance of under 0.2 electron followed the gradient poorly."]}, "run_times": {"this_property": ["r²SCAN+rVV10 single point with electric field gradients (24 atoms, 72 k-points): 20 s on 16 vCPUs (AMD EPYC).", "r²SCAN+rVV10 single point (24 atoms, 72 k-points): 25 s on 16 vCPUs (AMD EPYC).", "Together these used 12 vCPU-minutes."]}}